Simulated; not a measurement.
{"step": "Pt(CH3)(CO)* → Pt(CH3)* + CO*", "face": "PtSi(011)", "about": "Part of a network of reactions for the thermal atomic layer deposition of PtSi on itself. The slab was cut from the crystal at rev-vdW-DF2's lattice (a = 5.657, b = 3.626, c = 5.967 Å), and is 8.2 Å thick, with its lowest 50% of atoms held and Si outermost. In rev-vdW-DF2 it had the lowest surface energy of 37 endings of 9 low-index faces that aren't polar, each in its smallest cell, at chemical potentials midway between those of the film's equilibria with its two neighbouring solids. In rev-vdW-DF2's tests of this slab with Cl, CO and an adatom, a finer k-mesh than the energies' moved an energy of adsorption by up to 0.02 eV (1.4%), and more held layers by 0.11 eV (9.7%), where the percentages are of those energies' mean size.", "method": "Plane-wave PAW DFT in our DFT code. rev-vdW-DF2 made the structures and vibrations, from starts that learned potentials proposed, and r²SCAN+rVV10, optB88-vdW and RPBE are single points on those structures. optB88-vdW is close kin to rev-vdW-DF2, so their agreement shows little, and RPBE has no dispersion, so it binds large fragments too weakly. A star marks what is adsorbed. Each fragment is alone in its cell on a clean face, where a film that grows is crowded and rough. Energies are electronic, with no zero-point energy unless they say so. The slab is Pt48Si48, with its lowest 48 atoms held, in a cell of 1.58 nm² by 25 Å, with a dipole correction. Its k-mesh is 2×2 shifted for structures and 2×2 shifted for energies, which are extrapolated from a Gaussian smearing of 0.2 eV. Each energy had a search for lower electronic states. rev-vdW-DF2's also tested for a magnet, and the other methods have spin only where it found one. Wavenumbers are with the slab held still, so by the reduced mass the stretch of a bond to one of its atoms is too low, by up to about half where that atom is much the lighter. Reactants and products are each at their lowest found, and apart, from runs that aren't among those timed here. Atoms count as bonded within 1.22 times the sum of their covalent radii plus 0.1 Å, and hollows of different stacking aren't told apart.", "search": "The learned potential PET-MAD began 18 scans and 40 guesses with the bonds half made, and refined the lowest, which it also tried at 24 other places. Another learned potential climbed from 32 copies of the lowest tops. DFT tried 4 of the lowest paths, and a lower one may exist. Moves between sites and conformers are taken to be faster than the step. One calculator jumped between all these structures, which is the likely cause of any warning on its trajectory's energy.", "known_errors": ["Against 15 barriers of small molecules on Ru, Rh, Ir and NiAl, derived from measurements (three are those of functionals that match molecular beams, one of them RPBE), the mean absolute error was 0.41 eV (46% of the mean size) in rev-vdW-DF2, 0.50 (55%) in r²SCAN+rVV10, 0.35 (39%) in optB88-vdW and 0.16 (18%) in RPBE. On average rev-vdW-DF2 put the 7 from the gas 0.56 eV (77%) too low, the 5 splittings on the surface 0.29 eV (31%) too low and the 3 recombinations 0.28 eV (22%) too high. In rev-vdW-DF2, 29 differences between them of over 0.2 eV (0.87 on average) were 58% off, and 86% had the right sign. So rev-vdW-DF2 missed our pass mark (0.2 eV and 25%, with differences under 50% off and 85% right in sign). RPBE met it. Trends between faces are barely tested. No measured case had a halogen, a precursor or a large ligand, or was on Mo or a silicide.", "In all 26 whole reactions that were checked against tabulated enthalpies (of metal halides, carbonyls and RuO₄), all four methods put the way from the gaseous precursor to the film too far uphill, by a mean 1.6 to 1.9 eV a molecule (47% to 57% of the mean size). Their spread doesn't show this error, and how it's shared among the steps is unknown.", "A random 162 steps were searched again on PET-MAD alone, about three times as hard and from another seed. In rev-vdW-DF2 its top was over 0.1 eV lower (about 14% of a typical barrier) in 24, and that much higher in 11. Only 10 of the lower ones were converged saddles that lead to the products, and those were at most 0.5 eV lower.", "As a test of the program alone, VASP made r²SCAN+rVV10 single points on the same structures for 1099 steps of smaller fragments without spin. Its barriers differed from our DFT code's by a mean 0.004 eV (0.6% of their mean size), and by at most 0.03."], "outcome": "The top is a saddle that was converged on DFT's forces, with a negative curvature along its mode. DFT relaxations from its two sides gave the structures before and after it. Those could stop at 0.05 eV/Å, so either may be a shelf and no true minimum.", "top_above_the_reactants_eV": {"rev-vdW-DF2": 0.99, "r²SCAN+rVV10": 1.14, "optB88-vdW": 0.93, "RPBE": 1.1, "range": "0.21 eV, 20% of their mean size (0.21 eV without RPBE)"}, "reaction_energy_eV": {"rev-vdW-DF2": 0.74, "r²SCAN+rVV10": 0.76, "optB88-vdW": 0.71, "RPBE": 0.62, "range": "0.14 eV, 20% of their mean size (0.05 eV without RPBE)", "signs": "agree"}, "rates": {"about": "By transition-state theory, at kT/h over the highest in free energy of the top and the two sides, with no tunnelling, diffusion or count of equivalent paths. Where two fragments meet, a constant is per site, and is to be multiplied by both coverages. The adsorbate's atoms vibrate harmonically on a rigid slab, with imaginary modes and those under 50 cm⁻¹ raised to that, which understates the entropy of what is loosely bound.", "°C": [200, 300, 400], "forward": {"rev-vdW-DF2_zero_point_change_to_the_top_eV": -0.04, "rev-vdW-DF2_prefactor_over_the_top_at_300_°C_per_s": "2.6e+12", "log10_rate_constant_per_s": {"rev-vdW-DF2": [2.3, 4.1, 5.4], "r²SCAN+rVV10": [0.7, 2.8, 4.2], "optB88-vdW": [2.9, 4.6, 5.8], "RPBE": [1.1, 3.1, 4.5], "range": [2.2, 1.8, 1.6], "range_without_RPBE": [2.2, 1.8, 1.6]}}, "backward": {"rev-vdW-DF2_zero_point_change_to_the_top_eV": -0.01, "rev-vdW-DF2_prefactor_over_the_top_at_300_°C_per_s": "8.0e+11", "log10_rate_constant_per_s": {"rev-vdW-DF2": [9.4, 9.8, 10.1], "r²SCAN+rVV10": [7.9, 8.6, 9.1], "optB88-vdW": [9.6, 10.0, 10.3], "RPBE": [6.9, 7.8, 8.4], "range": [2.7, 2.2, 1.9], "range_without_RPBE": [1.7, 1.4, 1.2]}}}, "in_rev-vdW-DF2": {"apart": {"Pt(CH3)(CO)*": "Pt to 2 Pt and 2 Si", "Pt(CH3)*": "Pt to 2 Pt and 2 Si", "CO*": "C to 1 Si"}, "along_the_path": {"before": {"eV_against_the_top_on_the_structures_mesh": -0.25, "parting_Pt1–C6_Å": 2.13, "bonded": "Pt to 1 Pt and 2 Si; C to 1 Pt"}, "top": {"eV_against_the_top_on_the_structures_mesh": 0.0, "parting_Pt1–C6_Å": 2.88, "bonded": "Pt to 1 Pt and 2 Si; C to 1 Pt"}, "after": {"eV_against_the_top_on_the_structures_mesh": -0.1, "parting_Pt1–C6_Å": 3.62, "bonded": "Pt to 2 Pt and 2 Si; C to 1 Pt"}}, "at_the_top": {"bonds_to_the_slab_Å": {"Pt1–Si(s)": [2.28, 2.35], "Pt1–Pt(s)": [2.78], "C6–Pt(s)": [2.04]}, "own_bonds_Å": {"Pt1–C2": 2.06, "C2–H3": 1.1, "C2–H4": 1.1, "C2–H5": 1.1, "C6–O7": 1.15}, "bader_charge_e": -0.86, "bader_charges_e": {"Pt1": -0.65, "C2": -0.15, "H3": 0.01, "H4": 0.01, "H5": 0.01, "C6": 1.0, "O7": -1.09}, "work_function_eV": {"clean": 5.07, "with_it": 5.06}, "d_band_centre_of_the_bonded_atoms_when_clean_eV": -3.4, "largest_move_of_a_slab_atom_Å": 0.29, "wavenumbers_cm-1": "79i 54 74 76 100 115 124 135 185 285 353 529 715 746 1168 1386 1398 1963 2927 3008 3037", "structure_Å": "Pt1 0.00 0.00 1.32; C2 0.25 -0.41 3.33; H3 1.13 -1.04 3.50; H4 -0.66 -0.91 3.71; H5 0.37 0.56 3.84; C6 -2.71 0.98 1.24; O7 -2.97 0.90 2.36; Pt(s) -0.40 0.55 -1.37; Si(s) -0.63 -1.71 -0.05; Si(s) 1.77 0.84 0.02; Pt(s) -3.15 1.52 -0.68"}}, "doubts": ["Some of these results are doubtful; see the notes after them."], "notes_on_the_results": {"doubts": ["Pt(CH3)(CO)* has a pose 0.21 eV lower in rev-vdW-DF2 that counts as broken, though its Pt–C distance is only 2.67 Å, so its energy depends on where a bond is taken to end."]}, "run_times": ["a search for a fragment's poses with the learned potential PET-MAD (103 atoms): 509 s on 16 vCPUs (AMD EPYC).", "a search for a step's saddles with the learned potential PET-MAD (103 atoms): 1,762 s on 16 vCPUs (AMD EPYC).", "rev-vdW-DF2 search for a saddle and its ends in our DFT code, with the learned potential PET-MAD choosing the steps, 2 runs (103 atoms): 507 to 1,720 s each on 16 vCPUs (AMD EPYC).", "rev-vdW-DF2 relaxation of a slab in our DFT code (96 atoms): 43 s on 16 vCPUs (AMD EPYC).", "rev-vdW-DF2 single point on a slab in our DFT code, with a search for lower electronic states, 3 runs (96 to 103 atoms): 25 to 309 s each on 16 vCPUs (AMD EPYC).", "r²SCAN+rVV10 single point on a slab in our DFT code, with a search for lower electronic states, 2 runs (96 to 103 atoms): 137 to 148 s each on 16 vCPUs (AMD EPYC).", "optB88-vdW single point on a slab in our DFT code, with a search for lower electronic states, 2 runs (96 to 103 atoms): 37 to 42 s each on 16 vCPUs (AMD EPYC).", "RPBE single point on a slab in our DFT code, with a search for lower electronic states, 2 runs (96 to 103 atoms): 25 to 31 s each on 16 vCPUs (AMD EPYC).", "searches for saddles and their ends with a learned potential, and not DFT (103 atoms): 29 s on one shared H100.", "rev-vdW-DF2 force constants of an adsorbate by finite differences in our DFT code, 2 runs (103 atoms): 375 to 485 s each on 16 vCPUs (AMD EPYC)."]}